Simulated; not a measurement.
{"formula": "Zr4C2SbTe", "space_group": "P-6m2", "property": "Bader charges", "method": {"name": "r²SCAN, with Bader's analysis of the density", "program": "our DFT code", "known_error": "In our tests on over 100 crystals, our DFT code's and VASP's mean charges of an element differed by 0.01 e in the median, and by about 0.3 e at most, in perchlorates, where our DFT code's match a calculation with all the electrons."}, "notes": ["A Bader charge is not an oxidation state: in a salt it's usually smaller, and in an alloy it also counts how the atoms share the space.", "Our own script averages the atoms' charges, and gives any maximum of the density on a bond between two like atoms of a non-metal or metalloid to those atoms.", "Electrons between the atoms, as in an electride, count as an atom's unless the density has a maximum there.", "The values leave out spin–orbit coupling."], "structure": {"cell": {"a": 3.517, "c": 13.554}, "sites": [["Zr", "2g", 0, 0, 0.341], ["Zr", "2h", "1/3", "2/3", 0.164], ["C", "2i", "2/3", "1/3", 0.2525], ["Sb", "1a", 0, 0, 0], ["Te", "1d", "1/3", "2/3", 0.5]], "relaxed_in": "r²SCAN", "starting_structure": "a calculated one from the Open Quantum Materials Database"}, "values": {"mean_charges_e": {"Zr": 1.68, "C": -2.22, "Sb": -1.13, "Te": -1.15}, "mean_basin_volumes_Å3": {"Zr": 13.8, "C": 15.9, "Sb": 29.5, "Te": 28.7}}, "ground_state": {"method": "r²SCAN", "program": "our DFT code", "energy_above_hull_meV_per_atom": 12, "magnetic_order": "none"}, "run_times": {"this_property": ["Our DFT code, r²SCAN single point with Bader charges (8 atoms, 784 k-points): 29 s on 4 vCPUs (AMD EPYC)."]}}